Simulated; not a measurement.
{"material": "amorphous Ti₅₉La₄₁ oxide", "family": "optical oxide films and glasses", "design": {"base": "Ti", "second": "La", "second_percent": 41, "third": null, "third_percent": 0, "fourth": null, "fourth_percent": 0}, "nominal_atomic_percent": {"La": 14.67, "O": 64.22, "Ti": 21.11}, "method": "One cell of this glass, which learned potentials quenched from the melt and DFT then relaxed. One cell's values scatter about the glass's. Springs kept the hot anions from pairing. So fast a quench leaves more disorder than a real glass has, and the composition may really crystallise or unmix. VASP then calculated the cells in r²SCAN+rVV10 at one k-point, without spin. A learned potential proposes how the ions follow a strain or a field, and directions in which it slides are pinned. That can leave one cell's modulus a fifth too high. The moduli are Voigt's averages, an upper bound. Neighbours are counted within 1.32 times the cation's usual distance to its three nearest anions, and their means are over the cations. The mean bond length averages each kind of bond's median. The formation energy is from the elements' crystals and molecules, with no correction. The electrons' responses are plain r²SCAN's. The spectrum is of independent electrons on a finer mesh, with the empty bands raised by HSE06's shift. Tauc's line is fitted where α is 30,000 to 200,000 per cm, and no gap is given where it ends well below the cells' lowest transitions. The index is at 633 nm, from ε∞ in a finite field, with that spectrum's dispersion.", "check_against_measurements": {"summary": "Against measurements on dense films and bulk glasses of oxides and oxynitrides, this method's mean error, and its root-mean-square error in a change, were: density 1% low and 5% (45 cases); Young's modulus 18% low and 21% (29 cases); index 1% high and 3% (34 cases); dielectric constant κ 3% low and 37% (76 cases); Tauc gap 13% low and 23% (31 cases, and 1 with no value). Over amorphous materials of all sorts, they were 1% high and 2% for 50 bond lengths, and 1% high and 13% for 53 coordination numbers. No formation energy or thermal conductivity was compared.", "properties": {"density": {"bar": "met", "least_change_taken_as_resolved": "12%"}, "Young's modulus": {"bar": "missed, with an error in a change of 21% (23% among films), against a bar of 11% and 64% for predicting no change", "least_change_taken_as_resolved": "26%"}, "refractive index": {"bar": "missed, with an error in a change of 4.1% among films, against a bar of 3.5% and 19% for predicting no change", "least_change_taken_as_resolved": "7%"}, "dielectric constant κ": {"bar": "missed, with an error in a change of 37% (45% among films), against a bar of 15% and 90% for predicting no change", "least_change_taken_as_resolved": "57%"}, "Tauc gap": {"bar": "missed, with an error in a change of 23%, against a bar of 9% and 39% for predicting no change", "least_change_taken_as_resolved": "26%"}, "mean bond length": {"bar": "missed, with an error in a change of 2.7% among films, against a bar of 2% and 22% for predicting no change", "least_change_taken_as_resolved": "4%"}, "mean coordination number": {"bar": "missed, with an error in a change of 13% (15% among films), against a bar of 10% and 69% for predicting no change", "least_change_taken_as_resolved": "17%"}}}, "known_limit": "In the comparison with measurements, five of nine films with much La or Zr had a calculated κ of 1.6 to 1.8 times the measured one, though two of LaLuO₃ had a third too little. So a rise in κ that comes from adding either may not be real.", "atoms_in_the_cell": {"La": 14, "O": 63, "Ti": 21}, "density_g_per_cm3": 5.128, "youngs_modulus_gpa": 85.178, "mean_coordination": 6.286, "mean_bond_length_angstrom": 2.206, "formation_energy_ev_per_atom": -3.554, "static_dielectric_constant": 26.405, "refractive_index": 2.216, "tauc_gap_ev": 4.453, "bulk_modulus_gpa": 93.499, "shear_modulus_gpa": 31.591, "electronic_dielectric_constant": 4.694, "hse06_gap_between_levels_at_gamma_ev": 4.357, "failures": [], "structure_from_the_learned_potential": {"cubic_cell_side_angstrom": 10.921, "positions_angstrom": {"La": [[3.036, 9.091, 8.268], [5.87, 0.684, 6.638], [1.032, 7.212, 5.501], [8.022, 5.566, 6.165], [3.471, 4.267, 5.806], [1.461, 0.98, 5.905], [8.74, 7.461, 2.902], [9.64, 10.86, 1.315], [2.986, 0.036, 0.923], [1.138, 7.776, 0.796], [2.753, 5.024, 9.497], [4.405, 8.253, 4.429], [5.092, 7.736, 0.562], [10.877, 3.598, 2.801]], "O": [[2.795, 6.237, 4.252], [7.419, 6.504, 1.081], [5.338, 9.181, 6.79], [3.426, 7.232, 6.64], [6.547, 8.69, 3.22], [7.478, 0.972, 2.425], [2.994, 8.871, 2.556], [9.813, 4.68, 7.705], [0.847, 10.085, 1.559], [9.978, 1.805, 9.314], [7.958, 0.223, 10.488], [3.342, 0.382, 7.494], [1.489, 5.214, 6.881], [0.559, 4.014, 9.689], [7.026, 8.343, 10.068], [8.752, 3.619, 1.614], [4.482, 1.504, 10.489], [9.456, 8.219, 0.753], [8.105, 9.618, 7.924], [1.281, 3.248, 4.978], [9.596, 8.335, 5.798], [6.867, 7.161, 7.312], [7.576, 5.591, 3.774], [6.128, 3.242, 4.148], [6.26, 4.092, 1.762], [5.684, 10.483, 8.967], [3.149, 6.325, 0.717], [7.164, 3.002, 10.257], [4.797, 7.572, 8.922], [10.239, 9.869, 9.42], [4.768, 4.163, 10.397], [5.441, 5.795, 5.352], [4.888, 6.456, 2.699], [10.279, 5.311, 5.05], [0.983, 6.591, 9.686], [5.277, 10.88, 4.236], [1.908, 1.001, 9.782], [0.129, 1.901, 1.039], [0.374, 8.153, 3.35], [4.659, 1.698, 2.006], [5.216, 2.35, 8.158], [10.361, 2.451, 6.664], [7.756, 10.787, 5.24], [2.214, 9.363, 5.126], [2.575, 3.018, 7.979], [1.09, 5.54, 2.21], [0.855, 8.35, 7.591], [2.506, 3.14, 0.38], [5.413, 10.155, 0.768], [8.876, 9.751, 3.258], [8.028, 1.306, 7.727], [9.407, 5.477, 10.752], [2.915, 8.987, 10.575], [7.027, 5.448, 9.699], [7.444, 3.772, 7.488], [4.707, 4.991, 7.868], [9.408, 7.219, 8.77], [0.052, 10.871, 4.299], [2.563, 0.623, 3.431], [3.858, 2.023, 5.41], [10.297, 10.606, 6.864], [8.991, 2.805, 4.012], [3.694, 4.024, 2.742]], "Ti": [[0.189, 4.174, 6.196], [5.872, 5.08, 3.532], [8.373, 7.228, 10.532], [7.593, 2.785, 2.973], [4.176, 1.363, 3.741], [8.917, 0.161, 8.941], [0.755, 2.299, 10.329], [10.094, 8.8, 7.869], [6.205, 3.94, 8.977], [10.457, 5.586, 9.301], [9.106, 2.784, 7.913], [5.014, 6.668, 7.279], [3.541, 1.728, 8.708], [1.456, 9.638, 3.42], [7.074, 10.411, 3.547], [9.538, 10.124, 5.259], [2.932, 5.663, 2.501], [6.514, 8.776, 8.249], [6.024, 0.392, 10.53], [4.235, 3.194, 0.944], [7.566, 4.504, 0.465]]}}, "structure_relaxed_by_dft": {"cubic_cell_side_angstrom": 10.862, "positions_angstrom": {"La": [[3.0, 9.024, 8.231], [5.823, 0.686, 6.572], [1.044, 7.171, 5.477], [8.052, 5.645, 6.179], [3.477, 4.234, 5.764], [1.465, 0.974, 5.873], [8.74, 7.402, 2.901], [9.599, 10.805, 1.295], [2.957, 0.048, 0.914], [1.137, 7.727, 0.81], [2.748, 5.026, 9.435], [4.386, 8.216, 4.429], [5.042, 7.717, 0.624], [10.825, 3.583, 2.808]], "O": [[2.783, 6.16, 4.253], [7.371, 6.45, 1.095], [5.28, 9.159, 6.753], [3.4, 7.187, 6.606], [6.5, 8.605, 3.185], [7.425, 0.949, 2.373], [2.993, 8.807, 2.549], [9.774, 4.67, 7.649], [0.852, 10.025, 1.552], [9.934, 1.813, 9.265], [7.917, 0.234, 10.434], [3.31, 0.359, 7.443], [1.502, 5.184, 6.857], [0.561, 4.012, 9.618], [6.969, 8.307, 10.04], [8.699, 3.574, 1.616], [4.455, 1.54, 10.428], [9.412, 8.167, 0.749], [8.035, 9.588, 7.887], [1.291, 3.23, 4.918], [9.491, 8.252, 5.777], [6.815, 7.168, 7.3], [7.608, 5.506, 3.78], [6.049, 3.2, 4.12], [6.206, 4.066, 1.747], [5.613, 10.453, 8.957], [3.125, 6.269, 0.719], [7.108, 2.955, 10.2], [4.749, 7.516, 8.9], [10.184, 9.829, 9.372], [4.763, 4.173, 10.341], [5.462, 5.777, 5.336], [4.85, 6.374, 2.709], [10.256, 5.287, 4.996], [0.991, 6.585, 9.606], [5.237, 10.824, 4.181], [1.895, 0.966, 9.723], [0.15, 1.896, 1.05], [0.362, 8.124, 3.351], [4.69, 1.687, 1.967], [5.17, 2.358, 8.098], [10.328, 2.43, 6.621], [7.699, 10.72, 5.187], [2.21, 9.344, 5.112], [2.511, 2.959, 7.891], [1.061, 5.527, 2.205], [0.829, 8.319, 7.535], [2.487, 3.126, 0.314], [5.387, 10.127, 0.807], [8.82, 9.686, 3.225], [7.983, 1.318, 7.668], [9.373, 5.447, 10.72], [2.917, 8.936, 10.538], [7.022, 5.411, 9.644], [7.404, 3.786, 7.421], [4.674, 4.949, 7.829], [9.331, 7.176, 8.716], [0.042, 10.821, 4.25], [2.553, 0.643, 3.378], [3.85, 1.991, 5.39], [10.217, 10.545, 6.811], [8.939, 2.717, 4.005], [3.576, 3.922, 2.718]], "Ti": [[0.214, 4.145, 6.152], [5.893, 5.055, 3.552], [8.309, 7.183, 10.488], [7.551, 2.746, 2.956], [4.163, 1.392, 3.697], [8.876, 0.181, 8.893], [0.785, 2.303, 10.282], [10.01, 8.754, 7.816], [6.181, 3.897, 8.895], [10.404, 5.563, 9.253], [9.064, 2.777, 7.855], [4.989, 6.628, 7.264], [3.493, 1.701, 8.649], [1.453, 9.6, 3.411], [7.015, 10.333, 3.491], [9.47, 10.056, 5.204], [2.915, 5.595, 2.499], [6.445, 8.768, 8.238], [6.002, 0.428, 10.515], [4.229, 3.168, 0.903], [7.525, 4.475, 0.459]]}}, "run_times": ["melt and quench on the learned potential PET-MAD-S 1.6 (with VASP's single points, to correct its pressure), 6 runs (98 to 103 atoms): 8,671 to 10,478 s each on 4 vCPUs (AMD EPYC).", "r²SCAN+rVV10 relaxation in VASP, 6 runs (98 to 103 atoms): 688 to 1,503 s each on 16 vCPUs (AMD EPYC, Intel Xeon).", "r²SCAN response to a field in VASP, 4 runs (98 to 103 atoms): 2,038 to 6,709 s each on 16 vCPUs (AMD EPYC).", "r²SCAN+rVV10 force constants in VASP, 4 runs (98 to 103 atoms): 1,049 to 1,714 s each on 16 vCPUs (AMD EPYC).", "r²SCAN+rVV10 elastic constants in VASP, 6 runs (98 to 103 atoms): 1,555 to 5,284 s each on 16 vCPUs (AMD EPYC, Intel Xeon).", "HSE06 levels in VASP, 4 runs (98 to 103 atoms): 459 to 934 s each on 16 vCPUs (AMD EPYC).", "r²SCAN optical spectrum in VASP, 4 runs (98 to 103 atoms): 831 to 1,784 s each on 16 vCPUs (AMD EPYC, Intel Xeon)."]}